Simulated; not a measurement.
{"formula": "Na2S2O7", "space_group": "P-1", "property": "electric field gradients and quadrupole couplings", "method": {"name": "r²SCAN", "program": "dft", "known_error": "In our tests on 74 crystals, 83 quadrupole couplings of various elements lay typically 10% from the measured ones, and within 25% four times in five, though small ones can be far off."}, "notes": ["The gradients are for atoms at rest. Vzz is the tensor's principal value of largest size. A coupling is the size of eQVzz/h, for the isotope's tabulated quadrupole moment Q (Stone, IAEA, INDC(NDS)-0833, 2021). A site's number counts its element's sites in the structure's order.", "The remaining notes are on the crystal's structure and ground state.", "The gap in r²SCAN is typically 20 to 30% too narrow, by our tests."], "caution": "Some of these results are doubtful; see the notes after them.", "structure": {"cell": {"a": 6.751, "b": 6.818, "c": 6.861, "alpha": 83.57, "beta": 62.97, "gamma": 83.66}, "sites": [["Na", "2i", 0.1184, 0.1655, 0.255], ["Na", "2i", 0.2712, 0.3616, 0.6749], ["S", "2i", 0.2336, 0.6596, 0.2501], ["S", "2i", 0.3581, 0.8587, 0.8134], ["O", "2i", 0.0845, 0.8291, 0.35], ["O", "2i", 0.1161, 0.5101, 0.2172], ["O", "2i", 0.2061, 0.74, 0.7912], ["O", "2i", 0.2645, 0.0526, 0.8917], ["O", "2i", 0.3777, 0.5842, 0.3492], ["O", "2i", 0.4159, 0.739, 0.0096], ["O", "2i", 0.4183, 0.1437, 0.3639]], "relaxed_in": "r²SCAN", "starting_structure": "a measured one from the Crystallography Open Database"}, "values": {"sites": {"Na1": {"Vzz_1e21_V_per_m2": 0.67, "asymmetry": 0.53, "Vzz_axis": "at 76° to its shortest bond (to O)", "isotope": "23Na", "quadrupole_coupling_size_MHz": 1.69, "highest_NQR_line_MHz": 0.883}, "Na2": {"Vzz_1e21_V_per_m2": 0.55, "asymmetry": 0.9, "Vzz_axis": "at 71° to its shortest bond (to O)", "isotope": "23Na", "quadrupole_coupling_size_MHz": 1.37, "highest_NQR_line_MHz": 0.774}, "S1": {"Vzz_1e21_V_per_m2": 7.45, "asymmetry": 0.05, "isotope": "33S", "quadrupole_coupling_size_MHz": 12.5, "highest_NQR_line_MHz": 6.25}, "S2": {"Vzz_1e21_V_per_m2": 8.73, "asymmetry": 0.09, "isotope": "33S", "quadrupole_coupling_size_MHz": 14.6, "highest_NQR_line_MHz": 7.33}, "O1": {"Vzz_1e21_V_per_m2": 12.9, "asymmetry": 0.23, "isotope": "17O", "quadrupole_coupling_size_MHz": 7.96, "highest_NQR_line_MHz": 2.36}, "O2": {"Vzz_1e21_V_per_m2": 12.9, "asymmetry": 0.19, "isotope": "17O", "quadrupole_coupling_size_MHz": 8.01, "highest_NQR_line_MHz": 2.39}, "O3": {"Vzz_1e21_V_per_m2": 12.8, "asymmetry": 0.24, "isotope": "17O", "quadrupole_coupling_size_MHz": 7.92, "highest_NQR_line_MHz": 2.35}, "O4": {"Vzz_1e21_V_per_m2": 13.2, "asymmetry": 0.3, "isotope": "17O", "quadrupole_coupling_size_MHz": 8.2, "highest_NQR_line_MHz": 2.42}, "O5": {"Vzz_1e21_V_per_m2": 13.0, "asymmetry": 0.27, "isotope": "17O", "quadrupole_coupling_size_MHz": 8.06, "highest_NQR_line_MHz": 2.38}, "O6": {"Vzz_1e21_V_per_m2": 16.9, "asymmetry": 0.76, "isotope": "17O", "quadrupole_coupling_size_MHz": 10.5, "highest_NQR_line_MHz": 2.88}, "O7": {"Vzz_1e21_V_per_m2": 13.0, "asymmetry": 0.25, "isotope": "17O", "quadrupole_coupling_size_MHz": 8.04, "highest_NQR_line_MHz": 2.38}}}, "ground_state": {"method": "r²SCAN", "program": "dft", "energy_above_hull_meV_per_atom": 0, "magnetic_order": "none"}, "notes_on_the_results": {"notes": ["Where the asymmetry is near 1, Vzz's sign and axis say little."]}, "run_times": {"this_property": ["r²SCAN single point with electric field gradients (22 atoms, 168 k-points): 11 s on 16 vCPUs (AMD EPYC)."]}}